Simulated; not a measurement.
{"formula": "SnGeTe2", "space_group": "R3m", "property": "surface energy and band edges", "of": {"face": "(0 1 -1 5)", "terminations": ["half a plane of SnTe, with Ge at 2.58 Å beneath it as cut", "half a plane of SnTe, with Te at 0.21 Å beneath it as cut"]}, "method": {"name": "r²SCAN+rVV10 on a slab", "program": "dft"}, "notes": ["The cut leaves half of one plane on each side, and a face that ends in a whole plane can have very different values.", "The cut breaks 8.2 Ge–Te (2.81 to 3.26 Å) and 2.3 Sn–Te (2.96 Å) bonds per nm², for the two new faces together.", "The slab's two sides differ, so its energy and stress are their means, and any pair of numbers is in the order of the terminations.", "The slab is bare and stoichiometric. A learned potential (PET-OMat) chose its cut.", "The values leave out spin–orbit coupling.", "The remaining notes are on the crystal's structure and ground state.", "With spin–orbit coupling a gap in r²SCAN+rVV10 is usually too narrow, so it needn't be nearer the real one than the gap without."], "caution": "Some of these results are doubtful; see the notes after them.", "values": {"mean_surface_energy_J_per_m2": null, "ionisation_energy_eV": null, "electron_affinity_eV": null}, "structure": {"cell": {"a": 4.184, "c": 24.708}, "sites": [["Sn", "3a", 0, 0, 0], ["Ge", "3a", 0, 0, 0.1752], ["Te", "3a", 0, 0, 0.5974], ["Te", "3a", 0, 0, 0.7841]], "relaxed_in": "r²SCAN+rVV10", "starting_structure": "a calculated one from the Alexandria database", "slab": {"atoms": 56, "thickness_A": 20.5, "surface_cell": {"a": 4.18, "b": 20.43, "gamma": 90.0}}}, "ground_state": {"method": "r²SCAN+rVV10", "program": "dft", "energy_above_hull_meV_per_atom": 63, "magnetic_order": "none"}, "notes_on_the_results": {"notes": ["As cut, the slab seems to have an electric field inside, from a polar cut or from charge that passes between its sides, and it wasn't relaxed. Another termination of this face needn't have one. Such a field tilts a slab's levels, and makes its energy depend on its thickness. So its figures are unreliable, and none is given as a value.", "The remaining notes are on the crystal's structure and ground state.", "Another structure of this formula, one from Alexandria in space group R-3m, lies 27 meV per atom below the crystal.", "In r²SCAN+rVV10, a gap as narrow as this crystal's is often half the real one, or less."], "on_the_method": {"known_error": "None applies, since it gives no value."}}, "run_times": {"this_property": ["The learned potential PET-OMat, first guess at the structure, which DFT may not use (4 atoms): 12 s on 4 vCPUs (AMD EPYC).", "The learned potential PET-OMat, screening and relaxations of candidate slabs, 6 runs (at most 128 atoms): from 32 s (1 face) to 2.8 min (12 faces) on 16 vCPUs, summing to 7.1 min.", "r²SCAN+rVV10 single point, 16 runs: from 13 s (4 atoms, 245 k-points) to 2.0 min (4 atoms, 1,729 k-points) on 4 vCPUs (AMD EPYC), summing to 11 min.", "r²SCAN+rVV10 single point, 33 runs: from 14 s (12 atoms, 169 k-points, cell with vacuum) to 4.5 min (56 atoms, 42 k-points, cell with vacuum) on 16 vCPUs, summing to 50 min.", "r²SCAN+rVV10 relaxation in a fixed cell, 3 runs (cell with vacuum): from 51 s (28 atoms, 18 k-points, 6 steps) to 78 s (28 atoms, 36 k-points, 6 steps) on 16 vCPUs (AMD EPYC), summing to 3.1 min.", "r²SCAN+rVV10 single point with band energies (28 atoms, 78 k-points, bands at 21 k-points, cell with vacuum): 1.7 min on 16 vCPUs (AMD EPYC).", "r²SCAN+rVV10 single point with band energies (4 atoms, 196 k-points, bands at 1 k-point): 8 s on 4 vCPUs (AMD EPYC).", "HSE06 single point with band energies (4 atoms, 196 k-points, bands at 7 k-points): 33 s on 16 vCPUs (AMD EPYC).", "HSE06 single point (20 atoms, 15 k-points, cell with vacuum): 12 min on 16 vCPUs (AMD EPYC).", "Together these used 21 vCPU-hours.", "These runs were for 13 cuts of its faces together."]}}